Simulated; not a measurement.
{"formula": "LaY5Ag4", "space_group": "P4/mmm", "property": "plasma frequency and Fermi velocity", "method": {"name": "r²SCAN", "program": "The DFT code and BoltzTraP2 26.3.1", "known_error": "In our tests on 28 metals, its plasma frequencies missed the measured ones by 13% in the median and were mostly too high, most of all in the magnets Fe and FeSn, at 1.7 and 2.6 times the measured."}, "notes": ["BoltzTraP2 interpolated the bands from 1404 irreducible k-points. The sums over the Fermi surface are at 300 K, without spin–orbit coupling. The plasma frequency is Drude's, unscreened. All electrons are taken to have one mean free path λ, which isn't calculated. Correlations that make electrons heavier are left out."], "structure": {"cell": {"a": 3.623, "c": 19.961}, "sites": [["La", "1a", 0, 0, 0], ["Y", "1d", 0.5, 0.5, 0.5], ["Y", "2h", 0.5, 0.5, 0.1373], ["Y", "2h", 0.5, 0.5, 0.3179], ["Ag", "2g", 0, 0, 0.2264], ["Ag", "2g", 0, 0, 0.41]], "relaxed_in": "r²SCAN", "starting_structure": "a calculated one from the Alexandria database"}, "values": {"plasma_frequency_eV": 3.73, "rms_fermi_velocity_1e5_m_per_s": 4.17, "resistivity_times_mean_free_path_1e-16_ohm_m2": 15.5, "lowest_plasma_frequency_eV": 2.67, "highest_plasma_frequency_eV": 4.15, "resistivity_times_mean_free_path_along_best_axis_1e-16_ohm_m2": 12.5, "resistivity_times_mean_free_path_along_worst_axis_1e-16_ohm_m2": 30.0}, "ground_state": {"method": "r²SCAN", "program": "dft", "energy_above_hull_meV_per_atom": 19, "magnetic_order": "none"}, "notes_on_the_results": {"notes": ["The plasma frequency is 4.15 eV in the ab plane and 2.67 along c, with a root mean square of 3.73. On their own k-mesh, these sums have 0.80 states per eV and atom at the Fermi level.", "The resistivity times λ is 12.5 × 10⁻¹⁶ Ω m² in the ab plane and 30.0 along c, with a harmonic mean of 15.5."]}, "run_times": {"this_property": ["r²SCAN single point with band energies (10 atoms, 162 k-points, bands at 45 k-points): 22 s on 4 vCPUs (AMD EPYC).", "r²SCAN single point with band energies, 9 runs (10 atoms, 162 k-points): from 11 s (bands at 100 k-points) to 35 s (bands at 702 k-points) on 16 vCPUs (AMD EPYC), summing to 3.4 min.", "BoltzTraP2, band interpolation and Boltzmann transport, 5 runs (10 atoms, 10 bands): from 4 s (45 irreducible k-points) to 19 s (1,404 irreducible k-points) on 4 vCPUs, summing to 41 s.", "Together these used 58 vCPU-minutes."]}}